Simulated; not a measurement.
{"formula": "LiYbF4", "space_group": "I4_1/a", "property": "effective masses", "method": {"name": "r²SCAN without spin–orbit coupling or phonons, as the bare bands' conductivity masses, averaged over each edge's carriers at 300 K", "program": "The DFT code and BoltzTraP2 26.3.1"}, "notes": ["A carrier's mass is the harmonic mean over directions.", "The distance to the next band is the least at one k-point, among the states within 0.1 eV of the edge.", "A density-of-states mass is that of one band with both spins which would hold as many carriers.", "Spin–orbit coupling on its heavy atoms can change the masses markedly.", "The moments are held in their order, which a real crystal may have lost at 300 K. Another order, even of nearly the same energy, can halve or double a heavy mass.", "Values are capped at 50 mₑ. A heavier mass is only rough, and the interpolation's noise can make it far too light.", "The remaining notes are on the crystal's structure and ground state.", "r²SCAN binds trivalent Yb too weakly, by about 0.6 eV for each Yb atom beyond its usual error, and divalent YbCl₂ by 0.4, in our tests against measurement. It also puts Yb's filled 4f levels too high, which narrows the gap of a compound of divalent Yb or closes it.", "Beside the open 4f shell of trivalent Ce, Eu or Yb, the gap in r²SCAN usually opens at the 4f levels, and was 4 to 8 times too narrow in our tests on five oxides.", "With spin–orbit coupling a gap in r²SCAN is usually too narrow, so it needn't be nearer the real one than the gap without.", "r²SCAN can choose the wrong magnetic order, or give one to a crystal that really has none."], "caution": "Some of these results are doubtful; see the notes after them.", "values": {"electron_mass_mₑ": "over 50", "electron_masses_by_direction_mₑ": {"in the ab plane": "over 50", "along c": "over 50"}, "electron_density_of_states_mass_mₑ": 45, "effective_density_of_conduction_states_at_300_K_per_cm3": 7.6e+21, "conduction_bottom_at": "Γ", "distance_to_the_next_conduction_band_of_its_spin_eV": 0.0, "distance_to_the_conduction_bottom_of_the_other_spin_eV": "over 5", "hole_mass_mₑ": "over 50", "hole_masses_by_direction_mₑ": {"in the ab plane": "over 50", "along c": "over 50"}, "hole_density_of_states_mass_mₑ": 48, "effective_density_of_valence_states_at_300_K_per_cm3": 8.4e+21, "valence_top_at": "Γ", "distance_to_the_next_valence_band_of_its_spin_eV": 0.0, "distance_to_the_valence_top_of_the_other_spin_eV": 1.02}, "structure": {"origin_choice": 2, "cell": {"a": 5.114, "c": 10.562}, "sites": [["Li", "4a", 0, 0.25, 0.125], ["Yb", "4b", 0, 0.25, 0.625], ["F", "16f", 0.1691, 0.0296, 0.7921]], "relaxed_in": "r²SCAN", "starting_structure": "a measured one from the Crystallography Open Database"}, "ground_state": {"method": "r²SCAN", "program": "dft", "energy_above_hull_meV_per_atom": 0, "magnetic_order": "ferromagnetic", "kind_of_order_is_decided_in_this_method": false}, "notes_on_the_results": {"notes": ["Electrons, whose edge lies at Γ: 980 mₑ in the ab plane and 1600 along c, with a harmonic mean of 1100. Their density-of-states mass, that of one band with both spins which would hold as many carriers as all their valleys do, is 45.0 mₑ. At the edge's own wavevector, the next band of its spin lies 0.02 eV higher. Among the states within 0.1 eV of the edge, that vertical distance falls to zero. The other spin's edge lies about 5.83 eV higher.", "Holes, whose edge lies at Γ: 150 mₑ in the ab plane and 1900 along c, with a harmonic mean of 210. Their density-of-states mass, that of one band with both spins which would hold as many carriers as all their valleys do, is 48.1 mₑ. Two bands of one spin meet at the edge. The other spin's edge lies about 1.02 eV lower.", "The gap of these bands, 1.24 eV, is well under HSE06's, 6.70, so their edges may be other states than the real ones, or have other shapes.", "The remaining notes are on the crystal's structure and ground state.", "The magnetic order is undecided, since the lowest states are too close to rank with confidence.", "The gap depends on the order: in r²SCAN and on the same k-points, another state, with opposed spins and no net moment, has a gap that is 0.05 eV wider."], "on_the_method": {"known_error": "We have no test on magnets or on bands as narrow as its electrons' and holes', whose masses depend strongly on the functional, and whose real carriers often hop as small polarons."}}, "run_times": {"this_property": ["r²SCAN single point with band energies, 4 runs (12 atoms, 300 k-points, spin-polarised): from 13 s (bands at 24 k-points) to 28 s (bands at 320 k-points) on 16 vCPUs (AMD EPYC), summing to 94 s.", "BoltzTraP2, band interpolation and Boltzmann transport (12 atoms, 8 bands, 67 irreducible k-points): 7 s on 4 vCPUs (Intel Xeon).", "Together these used 26 vCPU-minutes."]}}